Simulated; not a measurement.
{"formula": "MgAl2B28", "space_group": "Cm", "property": "refractive index and optical absorption", "method": {"name": "r²SCAN by independent particles, moved to HSE06's gap, without excitons, local fields, phonons or spin–orbit coupling", "program": "dft", "known_error": "In our tests on 54 crystals with direct gaps over 1.2 eV, it missed the refractive index measured below the gap by 3% on average, while Abbe numbers were about a quarter too high, and absorption near the edge was often only half the measured."}, "notes": ["The onsets share the error of HSE06's gap. In our tests on 150 semiconductors to which it gave 1 to 4 eV, HSE06 missed the measured gap by 0.3 eV on average, and was up to about 1 eV too narrow in ionic ones.", "Coordinates of k are in the reciprocal axes of the conventional cell."], "structure": {"cell": {"a": 9.918, "b": 10.233, "c": 5.872, "beta": 125.71}, "sites": [["Mg", "2a", -0.0014, 0, -0.0022], ["Al", "2a", 0.2778, 0, 0.8629], ["Al", "2a", 0.6148, 0, 0.7989], ["B", "4b", 0.0289, 0.1848, 0.6207], ["B", "4b", 0.0305, 0.1851, 0.3125], ["B", "4b", 0.0442, 0.3356, 0.4803], ["B", "4b", 0.1902, 0.3383, 0.1341], ["B", "4b", 0.2024, 0.1873, 0.298], ["B", "4b", 0.2031, 0.1881, 0.9866], ["B", "4b", 0.2441, 0.403, 0.6787], ["B", "4b", 0.3183, 0.3324, 0.5075], ["B", "4b", 0.3201, 0.3302, 0.0101], ["B", "4b", 0.3422, 0.0852, 0.2818], ["B", "4b", 0.3903, 0.417, 0.3297], ["B", "4b", 0.4104, 0.172, 0.5983], ["B", "4b", 0.4171, 0.1737, 0.1087], ["B", "4b", 0.4847, 0.0996, 0.9223]], "relaxed_in": "r²SCAN", "starting_structure": "a calculated one from the Alexandria database"}, "values": {"refractive_index_at_long_wavelengths": 3.05, "electronic_permittivity": 9.29, "refractive_index_at_589_nm": 3.4, "refractive_index_at_589_nm_by_polarisation": {"nearly perpendicular to the ab plane": 3.3, "at 9° from a": 3.42, "along b": 3.49}, "birefringence_at_long_wavelengths": 0.077, "birefringence_at_589_nm": 0.187, "abbe_number": null, "onset_of_direct_absorption_at_1_per_μm_eV": 1.8, "onset_above_band_gap_eV": 0.76, "onset_of_direct_absorption_at_10_per_μm_eV": 2.12, "direct_absorption_at_589_nm_per_μm": 9.1, "efficiency_of_an_ideal_solar_cell_0.5_μm_thick_by_direct_absorption_percent": 14.2}, "ground_state": {"method": "r²SCAN", "program": "dft", "energy_above_hull_meV_per_atom": 22, "magnetic_order": "none"}, "notes_on_the_results": {"notes": ["Every transition is moved up by 0.40 eV, which makes the least direct gap 1.53 eV, as in HSE06. The band gap in HSE06 is 1.04 eV, and without phonons nothing is absorbed between the two.", "The transition across r²SCAN's least direct gap, at a point near k = (1.01, 0, −0.43), is weak: its Kane energy 2|p|²/m is 0.04 eV, as a mean over polarisations. The first transition at that point whose mean Kane energy is 1 eV or more lies 2.66 eV higher.", "Some polarisation reaches 1 per μm at 1.75 eV, and at 1.83 eV all of them do, a spread of 0.09 eV. The first polarisation lies along b and the last at 27° from a, 90° apart.", "Up to 9 eV, the mean ε₂, smoothed by 0.1 eV, has peaks of 2.5 at 2.1 eV and 14 at 7.1 eV.", "Light of 589 nm lies above the direct gap, so the index there is the real part of a complex one, which we haven't tested and which can change fast with the wavelength. The mean index doesn't rise from 656 nm to 486, where it is 3.45 and 3.12, so it has no Abbe number.", "Sunlight (AM1.5G) offers 46.3 mA/cm² above the band gap of 1.04 eV, of which a film 500 nm thick on a mirror, with no reflection at its front, absorbs 21.2 by direct transitions. With only the radiative loss of a perfect absorber with that gap, a film's efficiency would be 14.2%. With so indirect a gap a real film also absorbs with a phonon's help, as silicon does, and could be far more efficient.", "The remaining notes are on the crystal's structure and ground state.", "The crystal lies 22 meV per atom above another structure of this formula, one from the Materials Project in space group P1.", "At its size, the gap in r²SCAN is typically 20 to 40% too narrow, by our tests, and can be under half the real one."]}, "run_times": {"this_property": ["HSE06 single point with band energies (31 atoms, 75 k-points, bands at 8 k-points): 34 s on 16 vCPUs (AMD EPYC).", "r²SCAN single point with independent-particle optics (31 atoms, 144 k-points, 72-point k-mesh for the optics, 116 bands, k·p interpolation between the k-points): 33 s on 16 vCPUs (AMD EPYC).", "r²SCAN single point with independent-particle optics (31 atoms, 144 k-points, 1 k-point for the optics, 37 empty bands): 16 s on 16 vCPUs (AMD EPYC).", "Together these used 22 vCPU-minutes."]}}